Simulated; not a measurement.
{"series": "A free film of monoclinic (P2₁/c) Hf0.5Zr0.5O2 with (110) faces, at its crystal's own lattice, bare", "what_changes": "the thickness", "about": "These values are gathered from the members' own records, and the series may have further members that aren't given here. A pair of members is compared in the methods that have both. The methods disagree on it if two put it in opposite orders, each by more than any stated margin, and it's otherwise too close to tell if one is within that margin. Signs are counted likewise. A percentage is null where the mean size is within the margin. Agreement between methods doesn't show that they're right.", "quantities": [{"quantity": "the mean surface energy of its two faces, in J/m²", "methods_and_checks": ["Single points, in VASP unless another code is named, on r²SCAN+rVV10 structures that the learned potential PET-MAD searched, at 0 K with static nuclei. One-shot HSE06 is HSE06's energy and levels on r²SCAN+rVV10's orbitals, without self-consistency. r²SCAN+rVV10's bare surface energies, as means over Wulff shapes, against 17 measured on oxides, nearly all by calorimetry on powders: 28% off on average (our mark is 25%), and 7 are too large in size; the changes between them are 79% off (mark 50%), and 37 of 49 go the right way. This missed our marks. The measurements disagree too: monoclinic ZrO2 has 3.45 J/m² by its heat of solution (Radha et al., 2009), and 1.93 by that of adsorbing water (Drazin and Castro, 2015). r²SCAN+rVV10's shifts of the outer atoms, against 18 from diffraction on TiO2, Al2O3, MgO and ZnO: 64% off on average (our mark is 40%), and 12 are too large in size; 16 of 18 have the right sign. This missed our marks. A search with twice the effort, from another seed, found a lower form, by over 0.02 J/m², in 0 of 40 bare films that keep their phase. The largest gain was 0.00 J/m², or 0% of their mean surface energy. The records give the forms so found, but a film with no such start may have missed as much."], "members": [{"member": "3 layers", "note": "A film that we count as having left this phase is 0.16 J/m² lower in r²SCAN+rVV10. Any faces with which it leaves its phase are passed over, so its faces needn't be those that it has at other thicknesses. Its cut leaves two unlike faces.", "r²SCAN+rVV10": 2.126, "r²SCAN": 1.91, "PBEsol": 1.8, "LDA": 2.031, "one-shot HSE06": 1.793, "HSE06": 1.789}, {"member": "4 layers", "r²SCAN+rVV10": 1.726, "r²SCAN": 1.506, "PBEsol": 1.384, "LDA": 1.579, "one-shot HSE06": 1.376, "HSE06": 1.372}, {"member": "5 layers", "note": "Its cut leaves two unlike faces.", "r²SCAN+rVV10": 1.996, "r²SCAN": 1.767, "PBEsol": 1.665, "LDA": 1.895, "one-shot HSE06": 1.649, "HSE06": 1.646}, {"member": "6 layers", "r²SCAN+rVV10": 1.79, "r²SCAN": 1.564, "PBEsol": 1.44, "LDA": 1.631, "one-shot HSE06": 1.433, "HSE06": 1.429}, {"member": "7 layers", "note": "Its cut leaves two unlike faces.", "r²SCAN+rVV10": 1.972, "r²SCAN": 1.739, "PBEsol": 1.637, "LDA": 1.867, "one-shot HSE06": 1.621, "HSE06": 1.617}, {"member": "8 layers", "r²SCAN+rVV10": 1.804, "r²SCAN": 1.576, "PBEsol": 1.45, "LDA": 1.639, "one-shot HSE06": 1.443, "HSE06": 1.439}, {"member": "10 layers", "r²SCAN+rVV10": 1.808, "r²SCAN": 1.579, "PBEsol": 1.453, "LDA": 1.64, "one-shot HSE06": 1.446}, {"member": "12 layers", "r²SCAN+rVV10": 1.808, "r²SCAN": 1.578, "PBEsol": 1.453, "LDA": 1.643, "one-shot HSE06": 1.445}, {"member": "16 layers", "r²SCAN+rVV10": 1.807, "r²SCAN": 1.577, "PBEsol": 1.453, "LDA": 1.643, "one-shot HSE06": 1.445}], "agreement": {"margin": 0.02, "all methods": {"on_each_member's_sign": {"agree": 9, "disagree": 0}, "on_each_pair's_order": {"agree": 26, "disagree": 0, "too_close_to_tell": 10}}, "r²SCAN against r²SCAN+rVV10": {"on_each_member's_sign": {"agree": 9, "disagree": 0}, "on_each_pair's_order": {"agree": 26, "disagree": 0, "too_close_to_tell": 10}, "mean_difference": -0.227, "mean_absolute_difference_as_percent_of_the_mean_size": 12.1, "mean_absolute_difference_in_changes_between_members_as_percent_of_their_mean_size": 4.2}, "PBEsol against r²SCAN+rVV10": {"on_each_member's_sign": {"agree": 9, "disagree": 0}, "on_each_pair's_order": {"agree": 26, "disagree": 0, "too_close_to_tell": 10}, "mean_difference": -0.345, "mean_absolute_difference_as_percent_of_the_mean_size": 18.4, "mean_absolute_difference_in_changes_between_members_as_percent_of_their_mean_size": 9.3}, "LDA against r²SCAN+rVV10": {"on_each_member's_sign": {"agree": 9, "disagree": 0}, "on_each_pair's_order": {"agree": 26, "disagree": 0, "too_close_to_tell": 10}, "mean_difference": -0.141, "mean_absolute_difference_as_percent_of_the_mean_size": 7.5, "mean_absolute_difference_in_changes_between_members_as_percent_of_their_mean_size": 24.3}, "one-shot HSE06 against r²SCAN+rVV10": {"on_each_member's_sign": {"agree": 9, "disagree": 0}, "on_each_pair's_order": {"agree": 26, "disagree": 0, "too_close_to_tell": 10}, "mean_difference": -0.354, "mean_absolute_difference_as_percent_of_the_mean_size": 18.9, "mean_absolute_difference_in_changes_between_members_as_percent_of_their_mean_size": 7.8}, "HSE06 against r²SCAN+rVV10": {"on_each_member's_sign": {"agree": 6, "disagree": 0}, "on_each_pair's_order": {"agree": 14, "disagree": 0, "too_close_to_tell": 1}, "mean_difference": -0.354, "mean_absolute_difference_as_percent_of_the_mean_size": 18.6, "mean_absolute_difference_in_changes_between_members_as_percent_of_their_mean_size": 6.2}}}, {"quantity": "the film's energy over the compound's usual crystal, in meV per cation", "methods_and_checks": ["Single points, in VASP unless another code is named, on r²SCAN+rVV10 structures that the learned potential PET-MAD searched, at 0 K with static nuclei. One-shot HSE06 is HSE06's energy and levels on r²SCAN+rVV10's orbitals, without self-consistency. r²SCAN+rVV10's bare surface energies, as means over Wulff shapes, against 17 measured on oxides, nearly all by calorimetry on powders: 28% off on average (our mark is 25%), and 7 are too large in size; the changes between them are 79% off (mark 50%), and 37 of 49 go the right way. This missed our marks. The measurements disagree too: monoclinic ZrO2 has 3.45 J/m² by its heat of solution (Radha et al., 2009), and 1.93 by that of adsorbing water (Drazin and Castro, 2015). r²SCAN+rVV10's shifts of the outer atoms, against 18 from diffraction on TiO2, Al2O3, MgO and ZnO: 64% off on average (our mark is 40%), and 12 are too large in size; 16 of 18 have the right sign. This missed our marks. A search with twice the effort, from another seed, found a lower form, by over 0.02 J/m², in 0 of 40 bare films that keep their phase. The largest gain was 0.00 J/m², or 0% of their mean surface energy. The records give the forms so found, but a film with no such start may have missed as much."], "members": [{"member": "3 layers", "note": "A film that we count as having left this phase is 0.16 J/m² lower in r²SCAN+rVV10. Any faces with which it leaves its phase are passed over, so its faces needn't be those that it has at other thicknesses. Its cut leaves two unlike faces.", "r²SCAN+rVV10": 1689.7, "r²SCAN": 1517.9, "PBEsol": 1430.7, "LDA": 1614.5, "one-shot HSE06": 1424.7, "HSE06": 1422.1}, {"member": "4 layers", "r²SCAN+rVV10": 1029.0, "r²SCAN": 897.8, "PBEsol": 825.2, "LDA": 941.3, "one-shot HSE06": 820.2, "HSE06": 817.8}, {"member": "5 layers", "note": "Its cut leaves two unlike faces.", "r²SCAN+rVV10": 952.3, "r²SCAN": 842.8, "PBEsol": 794.1, "LDA": 903.8, "one-shot HSE06": 786.5, "HSE06": 784.9}, {"member": "6 layers", "r²SCAN+rVV10": 711.9, "r²SCAN": 621.8, "PBEsol": 572.1, "LDA": 648.2, "one-shot HSE06": 569.4, "HSE06": 567.8}, {"member": "7 layers", "note": "Its cut leaves two unlike faces.", "r²SCAN+rVV10": 671.9, "r²SCAN": 592.5, "PBEsol": 557.7, "LDA": 636.2, "one-shot HSE06": 552.1, "HSE06": 550.9}, {"member": "8 layers", "r²SCAN+rVV10": 538.1, "r²SCAN": 469.9, "PBEsol": 432.4, "LDA": 488.7, "one-shot HSE06": 430.2, "HSE06": 429.0}, {"member": "10 layers", "r²SCAN+rVV10": 431.5, "r²SCAN": 376.8, "PBEsol": 346.5, "LDA": 391.3, "one-shot HSE06": 344.8}, {"member": "12 layers", "r²SCAN+rVV10": 359.6, "r²SCAN": 313.9, "PBEsol": 288.8, "LDA": 326.6, "one-shot HSE06": 287.3}, {"member": "16 layers", "r²SCAN+rVV10": 269.7, "r²SCAN": 235.3, "PBEsol": 216.6, "LDA": 245.1, "one-shot HSE06": 215.4}], "agreement": {"margin": 3.0, "all methods": {"on_each_member's_sign": {"agree": 9, "disagree": 0}, "on_each_pair's_order": {"agree": 36, "disagree": 0}}, "r²SCAN against r²SCAN+rVV10": {"on_each_member's_sign": {"agree": 9, "disagree": 0}, "on_each_pair's_order": {"agree": 36, "disagree": 0}, "mean_difference": -87.2, "mean_absolute_difference_as_percent_of_the_mean_size": 11.8, "mean_absolute_difference_in_changes_between_members_as_percent_of_their_mean_size": 10.5}, "PBEsol against r²SCAN+rVV10": {"on_each_member's_sign": {"agree": 9, "disagree": 0}, "on_each_pair's_order": {"agree": 36, "disagree": 0}, "mean_difference": -132.0, "mean_absolute_difference_as_percent_of_the_mean_size": 17.9, "mean_absolute_difference_in_changes_between_members_as_percent_of_their_mean_size": 15.8}, "LDA against r²SCAN+rVV10": {"on_each_member's_sign": {"agree": 9, "disagree": 0}, "on_each_pair's_order": {"agree": 36, "disagree": 0}, "mean_difference": -50.9, "mean_absolute_difference_as_percent_of_the_mean_size": 6.9, "mean_absolute_difference_in_changes_between_members_as_percent_of_their_mean_size": 5.0}, "one-shot HSE06 against r²SCAN+rVV10": {"on_each_member's_sign": {"agree": 9, "disagree": 0}, "on_each_pair's_order": {"agree": 36, "disagree": 0}, "mean_difference": -136.0, "mean_absolute_difference_as_percent_of_the_mean_size": 18.4, "mean_absolute_difference_in_changes_between_members_as_percent_of_their_mean_size": 16.2}, "HSE06 against r²SCAN+rVV10": {"on_each_member's_sign": {"agree": 6, "disagree": 0}, "on_each_pair's_order": {"agree": 15, "disagree": 0}, "mean_difference": -170.0, "mean_absolute_difference_as_percent_of_the_mean_size": 18.2, "mean_absolute_difference_in_changes_between_members_as_percent_of_their_mean_size": 15.4}}}, {"quantity": "the film's gap, in eV", "methods_and_checks": ["Single points, in VASP unless another code is named, on r²SCAN+rVV10 structures that the learned potential PET-MAD searched, at 0 K with static nuclei. One-shot HSE06 is HSE06's energy and levels on r²SCAN+rVV10's orbitals, without self-consistency. The crystals' ionisation energies in HSE06, one-shot or self-consistent, against 9 from photoemission on oxides and GaN: 7% off on average (our mark is 10%), and 3 are too large in size; the changes between them are 71% off (mark 50%), and 24 of 27 go the right way. This missed our marks. A search with twice the effort, from another seed, found a lower form, by over 0.02 J/m², in 0 of 40 bare films that keep their phase. The largest gain was 0.00 J/m², or 0% of their mean surface energy. The records give the forms so found, but a film with no such start may have missed as much. One-shot gaps are wider than self-consistent ones by 10% in TiO2, 32% in CeO2, and within 5% of them in our other compounds that had both."], "members": [{"member": "3 layers", "note": "A film that we count as having left this phase is 0.16 J/m² lower in r²SCAN+rVV10. Any faces with which it leaves its phase are passed over, so its faces needn't be those that it has at other thicknesses. Its cut leaves two unlike faces.", "r²SCAN+rVV10": 3.52, "one-shot HSE06": 4.53, "HSE06": 4.4}, {"member": "4 layers", "r²SCAN+rVV10": 4.25, "one-shot HSE06": 5.36, "HSE06": 5.21}, {"member": "5 layers", "note": "Its cut leaves two unlike faces.", "r²SCAN+rVV10": 3.83, "one-shot HSE06": 4.91, "HSE06": 4.77}, {"member": "6 layers", "r²SCAN+rVV10": 4.18, "one-shot HSE06": 5.28, "HSE06": 5.12}, {"member": "7 layers", "note": "Its cut leaves two unlike faces.", "r²SCAN+rVV10": 3.82, "one-shot HSE06": 4.94, "HSE06": 4.8}, {"member": "8 layers", "r²SCAN+rVV10": 4.13, "one-shot HSE06": 5.23, "HSE06": 5.09}, {"member": "10 layers", "r²SCAN+rVV10": 4.09, "one-shot HSE06": 5.2}, {"member": "12 layers", "r²SCAN+rVV10": 4.06, "one-shot HSE06": 5.16}, {"member": "16 layers", "r²SCAN+rVV10": 4.0, "one-shot HSE06": 5.1}], "agreement": {"margin": 0.05, "all methods": {"on_each_member's_sign": {"agree": 9, "disagree": 0}, "on_each_pair's_order": {"agree": 32, "disagree": 0, "too_close_to_tell": 4}}, "one-shot HSE06 against r²SCAN+rVV10": {"on_each_member's_sign": {"agree": 9, "disagree": 0}, "on_each_pair's_order": {"agree": 32, "disagree": 0, "too_close_to_tell": 4}, "mean_difference": 1.09, "mean_absolute_difference_as_percent_of_the_mean_size": 27.4, "mean_absolute_difference_in_changes_between_members_as_percent_of_their_mean_size": 11.7}, "HSE06 against r²SCAN+rVV10": {"on_each_member's_sign": {"agree": 6, "disagree": 0}, "on_each_pair's_order": {"agree": 13, "disagree": 0, "too_close_to_tell": 2}, "mean_difference": 0.943, "mean_absolute_difference_as_percent_of_the_mean_size": 23.9, "mean_absolute_difference_in_changes_between_members_as_percent_of_their_mean_size": 11.5}}}, {"quantity": "the crystal's ionisation energy through the film's faces, as their mean, in eV", "methods_and_checks": ["Single points, in VASP unless another code is named, on r²SCAN+rVV10 structures that the learned potential PET-MAD searched, at 0 K with static nuclei. One-shot HSE06 is HSE06's energy and levels on r²SCAN+rVV10's orbitals, without self-consistency. The crystals' ionisation energies in HSE06, one-shot or self-consistent, against 9 from photoemission on oxides and GaN: 7% off on average (our mark is 10%), and 3 are too large in size; the changes between them are 71% off (mark 50%), and 24 of 27 go the right way. This missed our marks. A search with twice the effort, from another seed, found a lower form, by over 0.02 J/m², in 0 of 40 bare films that keep their phase. The largest gain was 0.00 J/m², or 0% of their mean surface energy. The records give the forms so found, but a film with no such start may have missed as much. One-shot gaps are wider than self-consistent ones by 10% in TiO2, 32% in CeO2, and within 5% of them in our other compounds that had both."], "members": [{"member": "3 layers", "note": "A film that we count as having left this phase is 0.16 J/m² lower in r²SCAN+rVV10. Any faces with which it leaves its phase are passed over, so its faces needn't be those that it has at other thicknesses. Its cut leaves two unlike faces.", "r²SCAN+rVV10": 5.96, "one-shot HSE06": 6.69, "HSE06": 6.61}, {"member": "4 layers", "r²SCAN+rVV10": 6.2, "one-shot HSE06": 6.93, "HSE06": 6.87}, {"member": "5 layers", "note": "Its cut leaves two unlike faces.", "r²SCAN+rVV10": 6.21, "one-shot HSE06": 6.94, "HSE06": 6.87}, {"member": "6 layers", "r²SCAN+rVV10": 6.12, "one-shot HSE06": 6.85, "HSE06": 6.77}, {"member": "7 layers", "note": "Its cut leaves two unlike faces.", "r²SCAN+rVV10": 6.21, "one-shot HSE06": 6.94, "HSE06": 6.87}, {"member": "8 layers", "r²SCAN+rVV10": 6.13, "one-shot HSE06": 6.86, "HSE06": 6.79}, {"member": "10 layers", "r²SCAN+rVV10": 6.15, "one-shot HSE06": 6.88}, {"member": "12 layers", "r²SCAN+rVV10": 6.16, "one-shot HSE06": 6.9}, {"member": "16 layers", "r²SCAN+rVV10": 6.16, "one-shot HSE06": 6.89}], "agreement": {"margin": 0.05, "all methods": {"on_each_member's_sign": {"agree": 9, "disagree": 0}, "on_each_pair's_order": {"agree": 16, "disagree": 0, "too_close_to_tell": 20}}, "one-shot HSE06 against r²SCAN+rVV10": {"on_each_member's_sign": {"agree": 9, "disagree": 0}, "on_each_pair's_order": {"agree": 16, "disagree": 0, "too_close_to_tell": 20}, "mean_difference": 0.731, "mean_absolute_difference_as_percent_of_the_mean_size": 11.9, "mean_absolute_difference_in_changes_between_members_as_percent_of_their_mean_size": 2.8}, "HSE06 against r²SCAN+rVV10": {"on_each_member's_sign": {"agree": 6, "disagree": 0}, "on_each_pair's_order": {"agree": 11, "disagree": 0, "too_close_to_tell": 4}, "mean_difference": 0.658, "mean_absolute_difference_as_percent_of_the_mean_size": 10.7, "mean_absolute_difference_in_changes_between_members_as_percent_of_their_mean_size": 8.2}}}, {"quantity": "the mean surface stress, in N/m", "methods_and_checks": ["Single points, in VASP unless another code is named, on r²SCAN+rVV10 structures that the learned potential PET-MAD searched, at 0 K with static nuclei. One-shot HSE06 is HSE06's energy and levels on r²SCAN+rVV10's orbitals, without self-consistency. It hasn't been checked against measurements. A search with twice the effort, from another seed, found a lower form, by over 0.02 J/m², in 0 of 40 bare films that keep their phase. The largest gain was 0.00 J/m², or 0% of their mean surface energy. The records give the forms so found, but a film with no such start may have missed as much."], "members": [{"member": "3 layers", "note": "A film that we count as having left this phase is 0.16 J/m² lower in r²SCAN+rVV10. Any faces with which it leaves its phase are passed over, so its faces needn't be those that it has at other thicknesses. Its cut leaves two unlike faces.", "r²SCAN+rVV10": 2.14}, {"member": "4 layers", "r²SCAN+rVV10": -0.09}, {"member": "5 layers", "note": "Its cut leaves two unlike faces.", "r²SCAN+rVV10": 1.87}, {"member": "6 layers", "r²SCAN+rVV10": -0.38}, {"member": "7 layers", "note": "Its cut leaves two unlike faces.", "r²SCAN+rVV10": 1.84}, {"member": "8 layers", "r²SCAN+rVV10": -0.49}, {"member": "10 layers", "r²SCAN+rVV10": -0.5}, {"member": "12 layers", "r²SCAN+rVV10": -0.45}, {"member": "16 layers", "r²SCAN+rVV10": -0.39}]}]}